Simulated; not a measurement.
{"film": "amorphous In–Ga oxide (In:Ga = 1:5)", "defect": "two H in an oxygen vacancy", "method": "Plane-wave PAW DFT in VASP 6.6.1, with the potentials In_d, Ga_d_GW, Zn, O and H, at 450 eV, in a periodic amorphous cell of about 72 metal atoms, made self-consistent at the one k-point (¼, ¼, ¼). Each run begins with a rough one in PBEsol, which in a charged cell gives a BRMIX warning, as it starts from neutral atoms. Every run is a single point at a structure that r²SCAN relaxed in our DFT code, in a cell that a learned potential had quenched. A defect's structure is a minimum from a search about one site. It needn't be the lowest there, nor its charge the stable one. The cell has one defect for about 100 O, and a uniform background cancels any charge. Its O are matched to the perfect film's by the least movement, which also names any vacant site, and a distance from the defect is from the nearest of that site and its H. r²SCAN and LAK are meta-GGAs, and HSE06 is a screened hybrid. A quadrupole coupling, as NMR sees it, is C_Q = eQV_zz/h, where V_zz is the largest principal value in size of the electric field gradient at the nucleus, with the atoms at rest and no spin. η is that tensor's asymmetry, from 0 to 1, and near 1 the sign of C_Q means little. Q is 2.85783 for ²H, −25.58 for ¹⁷O, 772 for ¹¹⁵In, 107 for ⁷¹Ga and 122 for ⁶⁷Zn, in mb (Pyykkö, Mol. Phys. 116, 1328, 2018), the last good to 8%. The cores are frozen, so their polarisation is left out. The atoms described are any H, any hydroxyl's O, the nearest metal to any H on metal and, where electrons are trapped, the nearby metal or pair of metals whose spheres gain most s electrons in r²SCAN. Beside an H, those must also match the metals that hold the electrons in our DFT code. If that leaves no O or no metal, the most changed one is added, which is that within 4 Å whose 1s level the defect moves most, up or down. In, Ga and Zn count as bonded to O within 2.65, 2.35 and 2.5 Å, and to H within 2.45, 2.2 and 2.25, and H to O within 1.3.", "film's_making": "The film is modelled by 8 cubic, periodic and stoichiometric cells of 180 atoms, with no surface and no hydrogen of their own. A learned potential cooled each from a melt, at 10 K/ps from 1,900 to 700 K, at no pressure. r²SCAN relaxed the cells to zero pressure, though a cube keeps a shear stress of about 1 GPa, and aged them: it put a vacancy (neutral, and +2) or a proton at each O, or a hydride beside each metal atom, relaxed, undid that and relaxed again, and kept any form that was over 0.04 eV lower with no O–O or metal–metal bond. A wider search can still find lower ones. A sputtered or ALD film isn't made so, and its structure may differ.", "known_errors": "Against PySCF's r²SCAN with all electrons in 11 small molecules, the gradients at In, Ga and Zn were on average 10 to 12% too small with the usual potentials, and 2 to 4% with semicore ones, which free the next s and p shells. With either they were about 4% too small at O, and 3% too large at H. In four cells of amorphous InGaZnO₄, semicore potentials raised In's by 10%, Ga's by 9% and Zn's by 4%. No value here is corrected for that. In five defects' cells with the usual potentials, a cutoff of 600 eV or four k-points moved an element's in r²SCAN by under 1% on average. No larger cell was tried, and no second code has repeated a film.", "lab_check": "Against seven measured couplings of Zn, Ga and O in crystalline oxides and hydroxides, r²SCAN's median miss was 20%, which misses our bar of 15%, LAK's 20% and HSE06's 18%. r²SCAN's were 20 to 26% too small at three Ga, 43% at the one Zn, and up to 17% too large at three O. With semicore potentials, which we tried afterwards, its median miss was 18%. We found none at In or H, or in a film.", "series": "Quadrupole couplings: pairs of H in oxygen vacancies in amorphous In–Ga oxide (In:Ga = 1:5)", "cell": {"name": "cell 1, site 81", "atoms_with_no_defect": "In12 Ga60 O108", "side_Å": 12.97, "film's_density_g/cm³": 5.5}, "charge": "0", "hydrogen_is": "two H on metals", "metals_about_the_vacant_site_in_the_perfect_film": "InGa3", "atoms_within_4_Å_of_the_defect_or_described_below,_by_their_numbers_in_this_cell,_xyz_in_Å": "the vacant site: 0.79 -0.62 0.60; H 179: 0.00 0.00 0.00; H 180: 2.03 -0.58 1.27; Ga 60: 0.99 0.69 -1.03; Ga 23: 1.43 0.72 2.14; In 6: 2.39 -2.12 0.03; O 161: 0.31 -3.03 0.32; O 104: 1.56 -0.38 3.71; O 175: -0.12 -0.07 -2.51; O 177: 1.53 1.92 0.57; O 78: 2.53 -0.36 -1.21; O 118: -1.88 -1.43 -0.96; O 133: -0.39 1.14 2.25; Ga 63: -1.88 0.37 -1.85; O 171: -1.22 2.09 -1.22; In 7: -0.65 2.57 0.76; O 166: 2.79 -3.19 1.77; O 90: 4.44 -1.11 2.55; Ga 45: -1.42 -2.39 0.63; O 144: 2.81 1.87 3.02; O 101: -1.58 -1.74 2.35; Ga 62: 4.13 0.54 3.33; O 153: 4.80 1.12 1.22; O 155: 1.30 2.24 -2.09; Ga 18: 3.82 -2.67 3.17; O 145: 4.44 -2.20 -0.50; O 138: -3.09 0.43 1.41; Ga 69: -1.87 0.10 2.89; In 9: 5.42 -0.78 0.65; Ga 54: 0.40 -1.79 4.07; In 8: 3.51 2.71 0.72; Ga 61: 0.13 -1.70 -3.27; O 139: -3.67 0.63 -1.29; Ga 35: -0.30 3.00 -2.55", "nuclei": [{"nucleus": "²H of atom 179", "is": "an H on metal", "neighbours_(and_how_many_O_each_metal_has)": "Ga at 1.59 Å (4 O); nearest O at 2.51 and 2.52 Å", "C_Q_MHz": {"r²SCAN": 0.064, "LAK": 0.066, "HSE06": 0.065}, "η": {"r²SCAN": 0.05, "LAK": 0.06, "HSE06": 0.04}}, {"nucleus": "²H of atom 180", "is": "an H on metal", "neighbours_(and_how_many_O_each_metal_has)": "Ga at 1.68 Å (4 O), In at 2.01 Å (5 O); nearest O at 2.50 and 2.54 Å", "C_Q_MHz": {"r²SCAN": 0.079, "LAK": 0.082, "HSE06": 0.082}, "η": {"r²SCAN": 0.02, "LAK": 0.03, "HSE06": 0.01}}, {"nucleus": "¹⁷O of atom 177", "is": "the most changed O within 4 Å", "neighbours_(and_how_many_O_each_metal_has)": "Ga at 1.98 Å (4 O), Ga at 2.09 Å (4 O), In at 2.14 Å (6 O), In at 2.28 Å (5 O)", "from_the_defect_Å": 2.52, "in_the_perfect_film": "Ga at 1.94 Å (5 O), Ga at 1.95 Å (5 O), In at 2.19 Å (6 O), In at 2.41 Å (5 O)", "moved_from_there_Å": 0.09, "in_the_perfect_film_in_r²SCAN": {"C_Q_MHz": -1.52, "η": 0.85}, "C_Q_MHz": {"r²SCAN": -2.07, "LAK": -1.92, "HSE06": -2.28}, "η": {"r²SCAN": 0.73, "LAK": 0.73, "HSE06": 0.7}}, {"nucleus": "⁷¹Ga of atom 60", "is": "the nearest metal to an H on metal", "neighbours": "O at 1.87, 1.91, 2.00 and 2.09 Å; H at 1.59 Å; nearest metal Ga at 3.01 Å", "from_the_defect_Å": 1.59, "in_the_perfect_film": "O at 1.87, 1.92, 1.92, 1.95 and 2.07 Å; nearest metal Ga at 3.07 Å", "moved_from_there_Å": 0.17, "in_the_perfect_film_in_r²SCAN": {"C_Q_MHz": 12.2, "η": 0.41}, "C_Q_MHz": {"r²SCAN": -26.2, "LAK": -26.3, "HSE06": -26.8}, "η": {"r²SCAN": 0.11, "LAK": 0.11, "HSE06": 0.11}}, {"nucleus": "⁷¹Ga of atom 23", "is": "the nearest metal to an H on metal", "neighbours": "O at 1.87, 1.92, 1.98 and 2.00 Å; H at 1.68 Å; nearest metal Ga at 2.95 Å", "from_the_defect_Å": 1.68, "in_the_perfect_film": "O at 1.85, 1.85, 1.94, 2.06 and 2.07 Å; nearest metal Ga at 3.07 Å", "moved_from_there_Å": 0.21, "in_the_perfect_film_in_r²SCAN": {"C_Q_MHz": -21.8, "η": 0.87}, "C_Q_MHz": {"r²SCAN": 13.6, "LAK": 13.6, "HSE06": 14.0}, "η": {"r²SCAN": 0.45, "LAK": 0.44, "HSE06": 0.48}}], "other_atoms_within_4_Å": {"columns": "the atom (and its neighbours), its distance from the defect in Å, C_Q in MHz in the perfect film in r²SCAN, the same here in r²SCAN, LAK and HSE06, and η here in r²SCAN", "rows": ["In 6 (5 O and 1 H, was 6 O) 2.01 162 -139 -139 -148 0.78", "O 161 (In2Ga2) 2.47 -3.20 -3.29 -3.08 -3.44 0.81", "O 104 (InGa2) 2.49 -3.43 3.54 3.36 3.66 0.74", "O 175 (Ga3) 2.51 5.77 4.95 4.63 5.10 0.75", "O 78 (InGa2) 2.52 3.76 4.49 4.15 4.70 0.47", "O 118 (Ga3) 2.56 6.73 6.24 5.95 6.38 0.57", "O 133 (InGa2) 2.56 5.15 5.34 4.98 5.56 0.11", "Ga 63 (5 O) 2.67 -16.4 -21.9 -22.1 -22.6 0.33", "O 171 (InGa2) 2.71 5.99 6.11 5.82 6.22 0.10", "In 7 (5 O) 2.76 -129 -138 -136 -146 0.52", "O 166 (In2Ga) 2.77 4.91 4.91 4.45 5.21 0.50", "O 90 (InGa2) 2.79 5.18 5.59 5.24 5.76 0.25", "Ga 45 (4 O) 2.83 12.3 15.4 15.4 15.8 0.73", "O 144 (In2Ga2) 3.11 3.99 4.02 3.91 4.16 0.52", "O 101 (Ga3, was Ga4) 3.15 -4.06 4.57 4.35 4.71 0.86", "Ga 62 (5 O) 3.15 13.7 11.2 11.3 11.6 0.72", "O 153 (In2Ga2) 3.25 3.26 3.29 3.06 3.46 0.36", "O 155 (Ga3) 3.33 5.55 5.57 5.19 5.79 0.13", "Ga 18 (4 O) 3.35 23.0 21.0 21.2 21.9 0.62", "O 145 (In2Ga) 3.40 5.76 5.53 5.15 5.76 0.66", "O 138 (Ga3) 3.43 4.36 4.40 4.14 4.59 0.32", "Ga 69 (6 O) 3.44 11.7 12.5 12.6 12.7 0.74", "In 9 (5 O) 3.45 322 293 288 308 0.39", "Ga 54 (4 O, was 5 O) 3.46 -26.8 -26.1 -26.4 -27.2 0.35", "In 8 (6 O) 3.65 -167 181 180 191 0.67", "Ga 61 (4 O) 3.69 26.3 30.9 31.0 32.1 0.28", "O 139 (Ga3) 3.94 5.50 5.50 5.22 5.65 0.48", "Ga 35 (4 O) 3.95 -20.0 -18.9 -18.8 -19.7 0.37"]}, "run_times": ["r²SCAN ground state, with core levels and field gradients, in VASP, 2 runs (180 to 181 atoms): 590 to 779 s each on 16 vCPUs (Intel Xeon).", "LAK ground state, with core levels and field gradients, in VASP (181 atoms): 856 s on 16 vCPUs (Intel Xeon).", "HSE06 ground state, with core levels and field gradients, in VASP (181 atoms): 3,299 s on 16 vCPUs (Intel Xeon)."]}